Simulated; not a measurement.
{"formula": "Rb2KNp2O7", "space_group": "P-1", "property": "altermagnetism and spin splitting", "method": {"name": "r²SCAN+U (U = 1 eV on Np)", "program": "dft", "known_error": "Its classing of a given order agreed with a second analysis for all 137 antiferromagnets in our tests, so it is as sure as the calculated order and structure."}, "notes": ["These values belong to the calculated collinear order, which may well not be the real one, and another order would have others.", "The values leave out spin–orbit coupling.", "The remaining notes are on the crystal's structure and ground state.", "The moments on neptunium are the spins alone, without the orbital moment, which opposes the spin and is usually as large or larger. The real moments on neptunium, and their order, may be quite different, or they may vanish.", "With spin–orbit coupling a gap in r²SCAN+U is usually too narrow, so it needn't be nearer the real one than the gap without.", "r²SCAN+U can choose the wrong magnetic order, or give one to a crystal that really has none.", "With a U, an order of the f orbitals can distort a crystal far more than it really does."], "structure": {"cell": {"a": 6.109, "b": 6.112, "c": 11.646, "alpha": 89.85, "beta": 74.95, "gamma": 89.97}, "sites": [["Rb", "2i", 0.0597, 0.25, 0.38], ["Rb", "2i", 0.4405, 0.2495, 0.6192], ["K", "2i", 0.2505, 0.2505, 1], ["Np", "2i", 0.1558, 0.7503, 0.1878], ["Np", "2i", 0.3454, 0.7495, 0.8102], ["O", "2i", 0.0678, 0.7529, 0.3584], ["O", "2i", 0.1026, 0.9892, 0.8154], ["O", "2i", 0.1042, 0.511, 0.8155], ["O", "2i", 0.2471, 0.7484, 0.009], ["O", "2i", 0.417, 0.4903, 0.1845], ["O", "2i", 0.4184, 0.0125, 0.1845], ["O", "2i", 0.4327, 0.7496, 0.635]], "relaxed_in": "r²SCAN+U (U = 1 eV on Np)", "starting_structure": "a calculated one from the Alexandria database"}, "values": {"is_altermagnet": false, "largest_spin_moment_within_a_sphere_μB": 1.66}, "ground_state": {"method": "r²SCAN+U", "program": "dft", "energy_above_hull_meV_per_atom": 31, "magnetic_order": "antiferromagnetic"}, "notes_on_the_results": {"notes": ["In the calculated order, spins are opposed in all of the Np1–Np2 pairs at 4.25 Å and in none at 4.32 Å. An element's sites are numbered as they come in the structure. The real crystal's pattern can be another.", "It isn't an altermagnet, since an inversion takes one spin's atoms to the other's, which makes the two spins' bands the same at every k-point. None of the orders that were searched is one.", "The remaining notes are on the crystal's structure and ground state.", "The crystal's structure is within 0.1 Å of space group Cmcm.", "The crystal's relaxation began in space group I4/mmm with 12 atoms in the primitive cell, and didn't keep that symmetry."]}}